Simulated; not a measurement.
{"formula": "GdPt2", "space_group": "Fd-3m", "property": "a structure, formation energy and energy above competing phases from up to four learned potentials", "method": {"name": "a look by learned potentials, starting from the crystal as relaxed in r²SCAN", "program": "UPET 0.3.1; MACE 0.3.16; ASE 3.30", "run_in": "the learned potential PET-OMATPES", "as_run": ["Learned potentials relaxed the crystal again, with its symmetry kept, so the structure and all values here come from their relaxations and not from DFT's. They give no moments and no gap. This is PET-OMATPES's structure."], "in_general": "Up to four learned potentials, and not DFT, relax the crystal, its elements and its likeliest competing phases: PET-MAD 1.6 and PET-OMATPES, which learned r²SCAN, and PET-OMat and MACE-MPA-0, which learned PBE. The first that suits it gives the values. None has dispersion or tells magnetic orders apart. For nine in ten dense, nonmagnetic crystals, volume was within 1% of r²SCAN's, and energy above competing phases within 25 meV per atom. ASE relaxes each structure, and our own scripts compare their energies. A gas is taken as a solid, with a fixed correction to r²SCAN's gas in the potentials that learned that functional."}, "notes": ["potential | learned from | space group | volume (Å³ per atom) | formation energy (eV per atom) | height above the lowest mixture (meV per atom) | height above the formula's lowest other listed structure (meV per atom)", "PET-MAD is left out, since it didn't learn Gd soundly.", "Fixed settings of the potentials' relaxations of a crystal and its competing phases, unless a run says otherwise: BFGS moves the atoms and the cell together, in steps of up to 0.15 Å, until the forces are under 0.003 eV/Å or ten energies in a row lie within 0.04 meV per atom. It stops after 300 steps, or fewer in a cell of over 20 atoms, and has then settled only if its energy moved by under 2 meV per atom in the last fifth of those steps."], "values": {"volume_in_a_learned_potential_at_its_own_relaxed_structure_in_Å³_per_atom": 18.85, "formation_energy_in_a_learned_potential_at_its_own_relaxed_structures_in_eV_per_atom": -1.162, "energy_above_competing_phases_in_a_learned_potential_at_its_own_relaxed_structures_in_meV_per_atom": 15}, "structure": {"origin_choice": 2, "cell": {"a": 7.676}, "sites": [["Gd", "8a", 0.125, 0.125, 0.125], ["Pt", "16d", 0.5, 0.5, 0.5]], "relaxed_in": "r²SCAN", "starting_structure": "a measured one from the Crystallography Open Database"}, "notes_on_the_results": {"notes": ["Learned potentials relaxed the crystal again, with its symmetry kept, so the structure and all values here come from their relaxations and not from DFT's. They give no moments and no gap. This is PET-OMATPES's structure.", "Relaxed GdPt₂: space group Fd-3m, 6 atoms in the primitive cell, 18.85 Å³ per atom, 16.07 g/cm³", "{\"group\": \"Fd-3m\", \"origin\": 2, \"cell\": {\"a\": 7.677}, \"sites\": [[\"Gd\", \"8a\", 0.125, 0.125, 0.125], [\"Pt\", \"16d\", 0.5, 0.5, 0.5]]}", "Neighbours: Gd has 12 Pt at 3.18 Å and 4 Gd at 3.32 Å. Pt has 6 Pt at 2.71 Å and 6 Gd at 3.18 Å [icosahedron].", "PET-OMATPES | r²SCAN | Fd-3m | 18.85 | −1.162 | 5 | 15", "PET-OMat | PBE | Fd-3m | 19.21 | −1.109 | −7 | −20", "MACE-MPA-0 | PBE | Fd-3m | 19.19 | −1.103 | 4 | 8", "Each potential's energies are on its own scale. It relaxed the elements too, and the listed phases that were likeliest to compete: 4 compounds of other formulas and one other structure of this formula. In PET-OMATPES the energy above these competing phases is 15 meV per atom, which is the height above the lowest other listed structure.", "In each potential, the lowest mixture is 59% Gd₇Pt₁₆ (from our own calculations, space group I-42m) and 41% Gd₃Pt₅ (structure by analogy, space group P-62m), by atoms. In each potential, the formula's lowest other listed structure is GdPt₂ (from our own calculations, space group Cmcm).", "Relaxing the crystal took 3 steps in PET-OMATPES (from PET-OMat's result), 3 steps in PET-OMat and 3 steps in MACE-MPA-0."]}, "run_times": {"this_calculation": ["The learned potentials MACE-MPA-0, PET-OMat and PET-OMATPES, relaxation in each, 9 runs: from 14 s (6 atoms) to 26 s (23 atoms) on 4 vCPUs (AMD EPYC), summing to 3.3 min.", "The learned potentials MACE-MPA-0, PET-MAD, PET-OMat and PET-OMATPES, relaxation in each (1 atom): 28 s on 4 vCPUs (AMD EPYC).", "Together these used 15 vCPU-minutes."]}}